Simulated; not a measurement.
{"formula": "ZnS", "space_group": "P6_3mc", "property": "surface energy and band edges", "of": {"face": "(1 0 -1 0)", "termination": "ZnS, with ZnS at 1.10 Å beneath it as cut"}, "method": {"name": "r²SCAN on a slab, with HSE06 for the band edges that are marked so", "program": "dft", "known_error": "In our tests on ten faces, ionisation energies were on average 0.4 eV off in HSE06 and 0.8 in r²SCAN, and up to 1.1 and 1.7 too low (MgO), and seven faces' affinities 0.3 and 0.4 eV off on average, and up to 0.9 and 1.2; the surface energy is untested."}, "notes": ["The band edges are the crystal's own, and leave out the face's states in the gap.", "The cut breaks 11.2 Zn–S (2.33 Å) bonds per nm², for the two new faces together.", "The slab is bare and stoichiometric. A learned potential (PET-OMat) chose its cut and starting positions, from which r²SCAN relaxed it, with its middle held. A reconstruction may have been missed.", "The remaining notes are on the crystal's structure and ground state.", "The gap in r²SCAN is typically 20 to 30% too narrow, by our tests."], "caution": "Some of these results are doubtful; see the notes after them.", "structure": {"cell": {"a": 3.81, "c": 18.689}, "sites": [["Zn", "2a", 0, 0, 0], ["Zn", "2b", "1/3", "2/3", 0.1668], ["Zn", "2b", "1/3", "2/3", 0.8332], ["S", "2a", 0, 0, 0.1251], ["S", "2b", "1/3", "2/3", 0.2916], ["S", "2b", "1/3", "2/3", 0.9581]], "relaxed_in": "r²SCAN", "starting_structure": "a calculated one from the Materials Project", "slab": {"atoms": 72, "thickness_A": 19.8, "surface_cell": {"a": 3.81, "b": 18.69, "gamma": 90.0}}}, "values": {"surface_energy_J_per_m2": 0.91, "ionisation_energy_eV": 6.6, "electron_affinity_eV": 3.88, "ionisation_energy_hse06_eV": 7.07, "electron_affinity_hse06_eV": 3.67, "gap_at_face_eV": 0.38, "filled_surface_states_above_valence_top_eV": 2.24, "empty_surface_states_below_conduction_bottom_eV": 0.1, "tensile_surface_stress_averaged_over_directions_N_per_m": -0.1, "outer_atoms_move_out_from_slab_middle_A": {"Zn": {"least": -0.86, "greatest": -0.39}, "S": 0.21}}, "measured": ["Measured on ZnS (phase not stated): electron affinity 3.8 eV.", "Measured on ZnS (cubic, F-43m): electron affinity 3.9 eV (298 K).", "Measured on ZnS (phase not stated): ionisation energy 7.5 eV.", "Measured on ZnS (phase not stated): ionisation energy 7.5 eV (photothreshold).", "Measured on ZnS (phase not stated): ionisation energy 7.6 eV."], "ground_state": {"method": "r²SCAN", "program": "dft", "energy_above_hull_meV_per_atom": 0, "magnetic_order": "none"}, "notes_on_the_results": {"notes": ["Relaxing moves Zn atoms by up to 1.1 Å, so the values are of a face that has rearranged, and may no longer end as it was cut.", "Another cut of this face gives 0.82 J/m²."]}, "run_times": {"this_property": ["The learned potential PET-OMat, first guess at the structure, which DFT may not use (12 atoms): 10 s on 4 vCPUs (AMD EPYC).", "The learned potential PET-OMat, screening and relaxations of candidate slabs, 3 runs (at most 128 atoms): from 59 s (1 face) to 4.7 min (13 faces) on 16 vCPUs, summing to 7.0 min.", "r²SCAN relaxation in a fixed cell, 10 runs (cell with vacuum): from 25 s (72 atoms, 3 k-points, 3 steps) to 2.1 min (168 atoms, 2 k-points, 6 steps) on 16 vCPUs, summing to 10 min.", "r²SCAN single point, 12 runs (cell with vacuum): from 25 s (108 atoms, 2 k-points) to 2.2 min (168 atoms, 4 k-points) on 16 vCPUs (AMD EPYC), summing to 13 min.", "r²SCAN single point, 7 runs: from 20 s (12 atoms, 80 k-points) to 42 s (12 atoms, 176 k-points) on 4 vCPUs, summing to 3.6 min.", "r²SCAN single point with band energies, 5 runs (cell with vacuum): from 1.9 min (72 atoms, 12 k-points, bands at 15 k-points) to 5.4 min (168 atoms, 4 k-points, bands at 9 k-points) on 16 vCPUs (AMD EPYC), summing to 17 min.", "r²SCAN single point with band energies (12 atoms, 72 k-points, bands at 1 k-point): 8 s on 4 vCPUs (AMD EPYC).", "HSE06 single point (12 atoms, 72 k-points): 17 s on 16 vCPUs (AMD EPYC).", "HSE06 single point, 3 runs (cell with vacuum): from 10 min (48 atoms, 5 k-points) to 26 min (48 atoms, 4 k-points) on 16 vCPUs, summing to 52 min.", "HSE06 single point, 2 runs (108 atoms, 2 k-points, cell with vacuum): 77 min to 1.7 h each on 32 vCPUs (Intel Xeon).", "Together these used 124 vCPU-hours.", "These runs were for 5 cuts of its faces together."]}}